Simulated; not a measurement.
{"formula": "Na2U3S8", "space_group": "C2/m", "property": "effective masses", "method": {"name": "r²SCAN+rVV10 without spin–orbit coupling or phonons, as the bare bands' conductivity masses, averaged over each edge's carriers at 300 K", "program": "The DFT code and BoltzTraP2 26.3.1", "known_error": "We have no test on magnets or on f bands, whose masses depend strongly on the functional."}, "notes": ["A carrier's mass is the harmonic mean over directions.", "The distance to the next band is the least at one k-point, among the states within 0.1 eV of the edge.", "A density-of-states mass is that of one band with both spins which would hold as many carriers.", "The moments are held in their order, which a real crystal may have lost at 300 K. Another order, even of nearly the same energy, can halve or double a heavy mass.", "Values are capped at 50 mₑ. A heavier mass is only rough, and the interpolation's noise can make it far too light.", "In reality an actinide's 5f bands are much changed by spin–orbit coupling and by correlation, which are left out, so the figures for any edge that is made of them are only a rough guide.", "Coordinates of k are in the reciprocal axes of the conventional cell.", "The remaining notes are on the crystal's structure and ground state.", "A partly filled 5f shell has several states in r²SCAN, and a calculation can end in one that is up to 0.1 eV per atom above the lowest, with another gap and another ranking of the magnetic orders.", "The ground state's moments on uranium are the spins alone, without the orbital moments that spin–orbit coupling brings. The real moments on uranium, and their order, may be quite different, or they may vanish.", "r²SCAN puts the filled 5f levels of uranium too high and the empty ones too low, so the real gap may be much wider than r²SCAN's.", "With spin–orbit coupling a gap in r²SCAN+rVV10 is usually too narrow, so it needn't be nearer the real one than the gap without.", "r²SCAN+rVV10 can choose the wrong magnetic order, or give one to a crystal that really has none."], "caution": "Some of these results are doubtful; see the notes after them.", "structure": {"cell": {"a": 13.481, "b": 8.045, "c": 6.85, "beta": 108.14}, "sites": [["Na", "4i", 0.2773, 0, 0.8606], ["U", "2a", 0, 0, 0], ["U", "4h", 0, 0.2591, 0.5], ["S", "4i", 0.1076, 0, 0.3991], ["S", "4i", 0.386, 0, 0.5614], ["S", "8j", 0.11, 0.2273, 0.8923]], "relaxed_in": "r²SCAN+rVV10", "starting_structure": "a calculated one from the Alexandria database"}, "values": {"electron_mass_mₑ": 0.63, "electron_masses_by_direction_mₑ": {"along b": 0.21, "at 5° from c": 14, "at 5° from the normal to the bc plane": "over 50"}, "electron_density_of_states_mass_mₑ": 2.5, "effective_density_of_conduction_states_at_300_K_per_cm3": 9.8e+19, "conduction_bottom_at": "zone-boundary point k = (0.5, 0.5, −0.5)", "distance_to_the_next_conduction_band_of_its_spin_eV": 0.29, "distance_to_the_conduction_bottom_of_the_other_spin_eV": 0.28, "hole_mass_mₑ": 1.1, "hole_masses_by_direction_mₑ": {"along b": 0.37, "at 11° from c": 33, "at 11° from the normal to the bc plane": "over 50"}, "hole_density_of_states_mass_mₑ": 3.4, "effective_density_of_valence_states_at_300_K_per_cm3": 1.6e+20, "valence_top_at": "zone-boundary point k = (0.5, 0.5, −0.5)", "distance_to_the_next_valence_band_of_its_spin_eV": 0.46, "distance_to_the_valence_top_of_the_other_spin_eV": 0.86}, "ground_state": {"method": "r²SCAN+rVV10", "program": "dft", "energy_above_hull_meV_per_atom": 83, "magnetic_order": "ferrimagnetic"}, "notes_on_the_results": {"notes": ["Spin–orbit coupling, which is left out, takes much of r²SCAN+rVV10's gap, so the real masses may be far from these, and even several times lighter.", "Electrons, whose edge lies at the zone-boundary point k = (0.5, 0.5, −0.5): 0.21 mₑ along b, 13.5 at 5° from c and 80 at 5° from the normal to the bc plane, with a harmonic mean of 0.63. Their density-of-states mass, that of one band with both spins which would hold as many carriers as all their valleys do, is 2.47 mₑ. At the edge's own wavevector, the next band of its spin lies 0.45 eV higher. Among the states within 0.1 eV of the edge, that vertical distance falls to about 0.29 eV. The other spin's edge lies about 0.28 eV higher.", "Holes, whose edge lies at the zone-boundary point k = (0.5, 0.5, −0.5): 0.37 mₑ along b, 32.9 at 11° from c and 96 at 11° from the normal to the bc plane, with a harmonic mean of 1.10. Their density-of-states mass, that of one band with both spins which would hold as many carriers as all their valleys do, is 3.38 mₑ. At the edge's own wavevector, the next band of its spin lies 0.57 eV lower. Among the states within 0.1 eV of the edge, that vertical distance falls to about 0.46 eV. The other spin's edge lies about 0.86 eV lower.", "The gap of these bands, 0.10 eV, is well under HSE06's, 0.35, so a light band's mass is probably too light."]}, "run_times": {"this_property": ["r²SCAN+rVV10 single point with band energies, 7 runs (13 atoms, 144 k-points, spin-polarised): from 22 s (bands at 46 k-points) to 1.7 min (bands at 320 k-points) on 16 vCPUs, summing to 6.7 min.", "BoltzTraP2, band interpolation and Boltzmann transport (13 atoms, 6 bands, 726 irreducible k-points): 25 s on 4 vCPUs (AMD EPYC).", "Together these used 1.8 vCPU-hours."]}}